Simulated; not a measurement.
{"formula": "CaLa2PdPt2Sn3", "space_group": "Amm2", "property": "plasma frequency and Fermi velocity", "method": {"name": "r²SCAN", "program": "The DFT code and BoltzTraP2 26.3.1", "known_error": "In our tests on 28 metals, its plasma frequencies missed the measured ones by 13% in the median and were mostly too high, most of all in the magnets Fe and FeSn, at 1.7 and 2.6 times the measured."}, "notes": ["BoltzTraP2 interpolated the bands from 175 irreducible k-points. The sums over the Fermi surface are at 300 K, without spin–orbit coupling. The plasma frequency is Drude's, unscreened. All electrons are taken to have one mean free path λ, which isn't calculated. Correlations that make electrons heavier are left out."], "values": {"plasma_frequency_eV": 2.88, "rms_fermi_velocity_1e5_m_per_s": 4.59, "resistivity_times_mean_free_path_1e-16_ohm_m2": 30.2, "lowest_plasma_frequency_eV": 2.53, "highest_plasma_frequency_eV": 3.36, "resistivity_times_mean_free_path_along_best_axis_1e-16_ohm_m2": 21.0, "resistivity_times_mean_free_path_along_worst_axis_1e-16_ohm_m2": 44.7}, "structure": {"cell": {"a": 4.194, "b": 13.211, "c": 7.578}, "sites": [["Ca", "2a", 0, 0, 0], ["La", "4d", 0, 0.2088, 0.3793], ["Pd", "2a", 0, 0, 0.5893], ["Pt", "4e", 0.5, 0.1685, 0.0931], ["Sn", "2b", 0.5, 0, 0.3332], ["Sn", "4e", 0.5, 0.121, 0.7185]], "relaxed_in": "r²SCAN", "starting_structure": "a calculated one from the Open Quantum Materials Database"}, "ground_state": {"method": "r²SCAN", "program": "dft", "energy_above_hull_meV_per_atom": 7, "magnetic_order": "none"}, "notes_on_the_results": {"notes": ["The plasma frequency is 3.36 eV along a, 2.67 along c and 2.53 along b, with a root mean square of 2.88. On their own k-mesh, these sums have 0.35 states per eV and atom at the Fermi level.", "The resistivity times λ is 21.0 × 10⁻¹⁶ Ω m² along a, 34.2 along c and 44.7 along b, with a harmonic mean of 30.2."]}, "run_times": {"this_property": ["r²SCAN single point with band energies (9 atoms, 224 k-points, bands at 70 k-points): 43 s on 4 vCPUs (AMD EPYC).", "r²SCAN single point with band energies, 2 runs (9 atoms, 224 k-points): 25 s (bands at 175 k-points) and 33 s (bands at 320 k-points) on 16 vCPUs (AMD EPYC).", "BoltzTraP2, band interpolation and Boltzmann transport, 2 runs (9 atoms, 7 bands): 4 s (175 irreducible k-points) and 5 s (70 irreducible k-points) on 4 vCPUs (AMD EPYC).", "Together these used 19 vCPU-minutes."]}}